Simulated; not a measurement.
{"formula": "In2Te2S", "space_group": "I4_1md", "property": "electronic permittivity and Born charges", "method": {"name": "HSE06 perturbation theory, with the ions held, on the structure from r²SCAN+rVV10", "program": "dft", "known_error": "In our tests of HSE06 on 19 crystals without moments, the electronic permittivity was typically 2% from the measured one, and at worst 35% too low."}, "notes": ["The indices and the reflectance, at normal incidence, hold well below the gap and above the vibrations, and the polarisability is by Clausius and Mossotti's relation. A single permittivity is a mean over directions, and the single index and the reflectance follow from the mean electronic permittivity. The principal indices are listed lowest first, and the birefringence is their spread.", "Tensors have x along a and y in the plane of a and b, and a Born tensor is that of the atom at its site's listed position, with a row for each direction of the field.", "The structure's stability wasn't tested in HSE06.", "The values leave out spin–orbit coupling.", "The remaining notes are on the crystal's structure and ground state.", "The gap in r²SCAN+rVV10 is typically 20 to 30% too narrow, by our tests."], "caution": "Some of these results are doubtful; see the notes after them.", "structure": {"cell": {"a": 7.837, "c": 12.942}, "sites": [["In", "8b", 0, 0.2445, 0], ["Te", "8b", 0, 0.2363, 0.2163], ["S", "4a", 0, 0, 0.6443]], "relaxed_in": "r²SCAN+rVV10", "starting_structure": "a calculated one from the Alexandria database"}, "values": {"electronic_permittivity": 5.54, "refractive_index": 2.35, "principal_refractive_indices": [2.315, 2.372, 2.372], "birefringence": 0.058, "reflectance_below_the_gap": 0.163, "electronic_polarisability_Å3_per_formula_unit": 28.6, "electronic_permittivity_tensor": [[5.63, 0, 0], [0, 5.63, 0], [0, 0, 5.36]], "born_charges_e": [{"site": "In", "mean": 2.56, "tensor": [[1.77, 0, 0], [0, 3.42, 0.36], [0, 0.88, 2.49]]}, {"site": "Te", "mean": -1.65, "tensor": [[-1.68, 0, 0], [0, -1.46, -0.84], [0, -0.57, -1.81]]}, {"site": "S", "mean": -1.82, "tensor": [[-3.31, 0, 0], [0, -0.79, 0], [0, 0, -1.37]]}]}, "ground_state": {"method": "r²SCAN+rVV10", "program": "dft", "energy_above_hull_meV_per_atom": 126, "magnetic_order": "none"}, "notes_on_the_results": {"notes": ["The DFT code puts the error of ε∞ from its k-points at 0.087, or 1.6% of its mean, which is within the 5% that we allow.", "Where the gap without exact exchange is narrow or closed, as it is here, HSE06's electronic permittivity can be far off.", "The remaining notes are on the crystal's structure and ground state.", "In a separate calculation of its elastic constants at 0 K, a strain lowered the structure's energy, so it came out mechanically unstable. These values are for it undistorted.", "Another structure of this formula, one from Alexandria in space group C2/m, lies 61 meV per atom below the crystal."]}, "run_times": {"this_property": ["HSE06 single point (10 atoms, 3×3×3 k-mesh): 22 s on 16 vCPUs (AMD EPYC).", "HSE06 DFPT permittivity and Born charges with their ground state (10 atoms, 3×3×3 k-mesh, 6×6×6 k-mesh for the field's response in a reduced basis, 2×2×2 k-mesh for the exact exchange in that response): 21 min on 32 vCPUs (AMD EPYC).", "Together these used 11 vCPU-hours."]}}